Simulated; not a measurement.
{"film": "amorphous In–Ga–Zn oxide (In:Ga:Zn = 3:2:1)", "defect": "an oxygen vacancy", "series": "Oxygen vacancies in amorphous In–Ga–Zn oxide (In:Ga:Zn = 3:2:1), from site to site", "method": "Plane-wave PAW DFT in our DFT code, at the one k-point (¼, ¼, ¼) and at the film's own fixed lattice. r²SCAN found the structures, with the middle of a smooth cutoff at 330 eV in the searches and then at 540 eV. HSE06, DD-PBE0 and HISS are single points at those structures, at 510 eV. DD-PBE0 has 1/ε∞ = 0.267 of exact exchange, by the film's calculated ε∞, and HISS is a double range-separated hybrid. An even number of electrons was relaxed without spin, and then tested for a lower magnetic state in r²SCAN, but in the hybrids only at saddles with a narrow gap. \"HSE06, relaxed\" is no single point, but has each structure converged again in HSE06. At each charge DFT relaxed starting structures about the site, and for a full shell that stayed there a learned potential proposed more. The lowest form at the site was taken, which needn't be the lowest in the cell. Where hops were searched, it then settled, step by step, into any lower minimum that it reaches with its electrons kept, either over less than 0.2 eV or, if that minimum is no hop away, by a way no higher than its lowest hop. Values are for the settled form unless they say otherwise. A vacancy lies at that O site of the perfect film which is left over when all O are matched to those by the least movement, so it can move while trapped electrons stay on some of the same metals. An ionised one often settles at another site, and its main level then includes that move. Annealing, which wasn't done, would let an ionised one find lower sites and the glass close up further about it, and so raise its levels. A formation energy has the Fermi level at the conduction edge, counts O from ½O₂ and H from ½H₂ at rest, and has Kumagai and Oba's correction for a charge's images. A level (q/q′) is the Fermi level at which those charges tie. Levels are counted from the same method's conduction edge in the perfect cell, with its atoms at rest, so a negative one is in the gap and a positive one in the band. That edge is at Γ, from a 2×2×2 mesh. Electrons that spread over more than a quarter of the atoms are the band's, and give no value. Atoms' shares and charges, lengths and harmonic wavenumbers are r²SCAN's. A free energy adds the ideal gas and three modes for each atom that comes or goes, and no other change in the film's vibrations or edges. To see whether the glass itself had relaxed, each full shell's form was undone, with any missing O put back in the best of up to 25 holes. A form one hop away wasn't, and may include such a gain. It's the end of one of the lowest few hops, and others may end lower. In, Ga and Zn count as bonded to O within 2.65, 2.35 and 2.5 Å, and to H within 2.45, 2.2 and 2.25. A bond to O is broken or made if it passes that by 0.15 Å on both sides. Coordinates are in Å from the O, the vacant site, the H or the middle of two H.", "film's_making": "The film is modelled by 8 cubic, periodic and stoichiometric cells of 174 atoms, with no surface and no hydrogen of their own. A learned potential cooled each from a melt, at 10 K/ps from 1,900 to 700 K, at no pressure. r²SCAN relaxed the cells to zero pressure, though a cube keeps a shear stress of about 1 GPa, and aged them: it put a vacancy (neutral, and +2) or a proton at each O, or a hydride beside each metal atom, relaxed, undid that and relaxed again, and kept any form that was over 0.04 eV lower with no O–O or metal–metal bond. A wider search can still find lower ones. A sputtered or ALD film isn't made so, and its structure may differ.", "known_errors": "At 34 sites r²SCAN's search was repeated with twice the effort and another seed. Of their 60 forms, 49 kept their energy within 0.05 eV. Seven came out lower, by up to 0.4 eV (about 30% of r²SCAN's gap), and four higher, by up to 0.75. Forms in five compositions were relaxed again in cells eight times as large, in r²SCAN at the lower cutoff and with no new search. Some bare vacancies then gave their electrons to the band, and fell by 0.4 to 1.5 eV (30% of r²SCAN's gap or more), so the small cell can hold forms that a film wouldn't. They were all three neutral ones whose filled level lay within 0.3 eV of the conduction edge, three of 13 from there to 0.7, and seven of nine at +1 within 0.6, but none of 13 deeper forms. With electrons kept at the defect, 39 levels moved by 0.05 eV (root mean square; 4% of that gap), and 81 formation energies by 0.06, but 20 others, in which more than five atoms move over 0.5 Å, by 0.18 (15%). At the same structures, 16 r²SCAN levels differed in VASP by 0.04 eV, and 40 formation energies by 0.07 (root mean squares; 3 and 5% of the gap). From each method's conduction edge, 29 levels lay on average 0.57 eV higher in r²SCAN than in the RPA with G₀W₀'s edge, and 0.40 higher in HSE06 (19 and 14% of G₀W₀'s gap). DD-PBE0's and HISS's differed from the RPA's by 2 and 5% of it (root mean squares), though their gaps are 17% wider. Where the ionised vacancy barely stays at its site, how far it settles depends on the search. ", "lab_check": "We found no measured thermodynamic level or formation energy of this defect in an amorphous film, so those and their trends with composition are unchecked. In crystalline ZnO, each method makes the vacancy deep, with no stable +1 charge, as is observed. Its filled level's depth there was 32% (1.0 eV) less than its absorption peak's energy in HSE06, which misses our bar of 0.8 eV, and 9 to 11% less in DD-PBE0 and HISS. With no bar set, 53 neutral vacancies' filled levels in amorphous InGaZnO₄ were compared with the mean optical depths of states in two sorts of transistor, which were put down to vacancies only by comparison with DFT. On average HSE06's were 17 and 31% too shallow, DD-PBE0's 36 and 13% too deep, and HISS's within 15%. HSE06's gap of amorphous InGaZnO₄ is 21% under measured ones, and DD-PBE0's and HISS's are 8 to 9% over.", "cell": {"atoms": "In36 Ga24 Zn12 O102", "side_Å": 13.08, "film's_density_g/cm³": 6.15}, "site": "cell 8, site 85 (In4), an O that was chosen at random, apart from its cell's others", "that_O_in_the_perfect_film": {"its_metals_(and_how_many_O_each_has)": "In at 2.08 Å (5 O), In at 2.12 Å (6 O), In at 2.15 Å (6 O), In at 2.18 Å (6 O)", "Bader_charge_e": -1.29, "electron's_potential_energy_over_the_mean_at_O_eV": -0.03, "atoms_within_3.5_Å_xyz": "O 0.00 0.00 0.00; In 0.55 1.89 0.69; In 1.41 -1.58 -0.18; In -1.78 -1.10 0.51; In -0.30 0.66 -2.06; O -0.50 -2.60 -0.35; O -2.47 0.77 -0.75; O 1.84 0.30 -1.98; O 0.89 1.09 2.61; O 1.28 -1.83 1.99; O -0.07 2.70 -1.33; O -0.59 -1.24 -2.85; O 3.11 -0.47 0.49; O -2.45 0.27 2.05; O -1.24 2.80 1.32; Ga -2.74 1.72 0.83"}, "cell's_gap_eV": {"r²SCAN": 1.42, "HSE06": 2.54, "DD-PBE0": 3.39, "HISS": 3.45, "HSE06, relaxed": 2.6}, "calculated_static_permittivity_in_the_correction": 14.0, "charges": [{"charge": "+2", "starting_structures": "26", "has_settled_at_another_O_site": {"its_metals_(and_how_many_O_each_has)": "In at 2.10 Å (6 O), In at 2.18 Å (6 O), In at 2.19 Å (5 O), In at 2.64 Å (6 O)", "Bader_charge_e": -1.28, "electron's_potential_energy_over_the_mean_at_O_eV": 0.51}, "from_the_chosen_site_Å": 2.72, "film's_change": {"furthest_move": "O by 2.53 Å", "move_over_0.5_Å": "2 O", "bonds_broken": "3 In–O", "bonds_made": "2 In–O"}, "atoms_within_3.5_Å_xyz": "In 0.99 0.05 -2.11; In 1.96 0.94 1.16; O -1.73 -0.38 1.81; O 2.48 0.26 -0.67; O 1.21 -0.75 2.15; In -2.61 0.30 -0.02; In -0.43 -2.12 1.97; O -1.91 2.24 0.55; O -2.41 -1.52 -0.95; O 0.67 2.28 -1.95; O 0.66 2.23 2.19; O 0.02 -3.19 0.15; In -1.23 1.51 2.56; O -0.76 0.42 -3.22", "formation_energy_eV": {"r²SCAN": 3.09, "HSE06": 3.22, "DD-PBE0": 3.99, "HISS": 4.28, "HSE06, relaxed": 3.28}, "of_which_the_images'_correction_in_r²SCAN_eV": 0.42, "a_lower_form_one_hop_away": {"hop": "the vacancy moves", "barrier_in_r²SCAN_eV": 0.25, "formation_energy_eV": {"r²SCAN": 2.16, "HSE06": 2.25, "DD-PBE0": 3.01, "HISS": 3.19, "HSE06, relaxed": 2.32}}, "formation_energy_at_the_chosen_site,_before_it_settles_eV": {"r²SCAN": 3.11, "HSE06": 3.31, "DD-PBE0": 4.08, "HISS": 4.39, "HSE06, relaxed": 3.38}}, {"charge": "+1", "starting_structures": "4, of which 4 gave electrons to the conduction band", "no_form": "r²SCAN found none here, and the hybrids weren't tried."}, {"charge": "0", "starting_structures": "32, of which 9 gave electrons to the conduction band", "trapped_electrons": {"of_the_highest_filled_level": "In with 3 O has 22% (and gains 0.79 e), In with 5 O has 6% (and gains 0.17 e)", "closest_of_those_metals": "In–In at 3.13 Å, against 3.68 in the perfect film"}, "film's_change": {"furthest_move": "Zn by 0.87 Å", "move_over_0.5_Å": "1 Zn", "bonds_broken": "1 Zn–O", "bonds_made": "1 Zn–O"}, "atoms_within_3.5_Å_xyz": "In 0.56 1.38 0.75; In 1.46 -1.45 -0.26; In -0.33 0.78 -1.97; In -1.86 -1.15 0.59; O -2.29 0.69 -0.68; O -0.45 -2.43 -0.31; O 1.81 0.25 -1.89; O 1.35 -1.79 1.94; O -0.60 -1.16 -2.77; O 0.95 1.02 2.75; O -1.08 2.72 1.25; O -2.39 0.27 2.10; O 3.20 -0.48 0.47; Ga -2.65 1.73 0.87; O 0.10 2.96 -1.51; O 2.37 2.45 0.36", "trapped_electrons'_Kohn–Sham_level_eV": {"r²SCAN": -0.65, "HSE06": -1.19, "DD-PBE0": -1.95, "HISS": -1.68, "HSE06, relaxed": -1.29}, "formation_energy_eV": {"r²SCAN": 3.71, "HSE06": 3.42, "DD-PBE0": 3.48, "HISS": 3.93, "HSE06, relaxed": 3.42}}], "level_(+2/0)_from_the_conduction_edge_eV": {"r²SCAN": 0.31, "HSE06": 0.1, "DD-PBE0": -0.26, "HISS": -0.18, "HSE06, relaxed": 0.07}, "that_level_with_the_lower_forms_one_hop_away_eV": {"r²SCAN": 0.78, "HSE06": 0.59, "DD-PBE0": 0.24, "HISS": 0.37, "HSE06, relaxed": 0.55}, "stable_charge_at_the_conduction_edge,_before_any_hop": {"r²SCAN": "+2", "HSE06": "+2", "DD-PBE0": "0", "HISS": "0", "HSE06, relaxed": "+2"}, "those_methods_agree_on_it": false, "levels_with_every_charge_at_the_chosen_site_eV": {"(+2/0)": {"r²SCAN": 0.3, "HSE06": 0.06, "DD-PBE0": -0.3, "HISS": -0.23, "HSE06, relaxed": 0.02}}, "notes": ["In DD-PBE0 and HISS, the other charge is the stable one after that hop."], "note_on_the_runs": "A run of rough relaxations has up to four, with the time of all and the steps of the longest.", "run_times": ["rough r²SCAN relaxations of a search, in our DFT code, 38 runs (173 to 174 atoms): 75 to 3,078 s each on 4 vCPUs (AMD EPYC, Intel Xeon).", "relaxations with a learned potential, and not DFT, 2 runs (173 atoms): 7 s each on one shared H100.", "r²SCAN relaxation and single point, in our DFT code, 5 runs (173 to 174 atoms): 369 to 1,062 s each on 8 vCPUs (Intel Xeon).", "single points in HSE06, DD-PBE0, HISS, with the search for lower states, in our DFT code, 4 runs (173 to 174 atoms): 42 to 57 s each on one H100.", "HSE06 relaxation and single point, in our DFT code, 4 runs (173 to 174 atoms): 24 to 34 s each on one H100.", "the molecule O₂ in each method, in our DFT code (2 atoms): 291 s on 8 vCPUs (AMD EPYC).", "r²SCAN force constants by finite differences, in our DFT code (174 atoms): 176 s on 8 vCPUs (AMD EPYC).", "single points in r²SCAN, HSE06, DD-PBE0, HISS, with the search for lower states, in our DFT code (174 atoms): 135 s on one H100.", "single points in HSE06, with the search for lower states, in our DFT code (174 atoms): 41 s on one H100."]}